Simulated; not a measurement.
{"material": "bilayer Ta₃SeI₇", "family": "bilayers of layered halides, oxides and other crystals", "design": {"layer": "Ta3SeI7"}, "joint": "bilayer Ta₃SeI₇", "method": "Two layers in vacuum, at 0 K, with their atoms and lattice relaxed in r²SCAN+rVV10 (PAW, 500 eV, and 700 eV for the lattice). They are also pressed up to 1.2 Å closer and relaxed again, and the lower minimum is kept. Stiffnesses are those between the layers' centres of mass, with each plane of atoms free to move as a whole, and that for shear is the mean of two directions. The parted layers keep the joint's lattice. Where a crystal has two unlike gaps that alternate, only one is calculated. Band gaps are found on a k-mesh, where any spin–orbit shift is r²SCAN's, and any shift to HSE06 is interpolated from a mesh that may be coarser. Energies and forces have no spin–orbit coupling or dipole correction. No other stacking, magnetic order or charge-density wave is sought.", "check_against_measurements": {"summary": "The gap was compared with those of 43 bulk crystals (Crystallography Open Database), 36 of them with halogens outermost. On the 40 that gave a value it was 0.02 Å too wide on average, and 0.11 Å off in a change between two of them, against 1.0 Å for predicting none. Only three had gaps under 2 Å, which came out about 0.16 Å too narrow, and without them the error is 0.09 Å against 0.46. All but one had at most 8 atoms in a layer's cell, as only half of the list does. The comparison leaves out hydroxides, which are unchecked, and five layers with pnictogens outermost that had been compared earlier, one of which was 1.1 Å wider than its bulk crystal. The stiffnesses were compared with 13 crystals' each, nearly all from a bulk crystal's elastic constants or vibrations, which needn't be a bilayer's. A change in the shear stiffness was off by a factor of 2.3, against 2.7 for predicting none, and one in the normal stiffness by a factor of 2.6, which is no better than predicting none. Without that same pnictogen the factors are 1.5 and 1.9. The work of separation is unchecked.", "properties": {"gap between the layers": {"bar": "met", "least_change_taken_as_resolved": "0.35 Å"}}, "failed": {"normal stiffness": "an error in a change of 0.96 in the logarithm, against a bar of 0.25 and 0.88 for predicting no change"}}, "start": "The layers began as they lie in a library's structure of the crystal, in space group 186, which a learned potential had relaxed. Their gap began at 3.65 Å. Once relaxed, they were pressed 1.2 Å closer and relaxed again, which led to the same energy, within 0.002 J/m².", "spins": "The calculation has no spin polarisation, since parallel spins didn't lower the energy of one layer, as it began, by over 5 meV a cell.", "k_mesh": [8, 8], "values": {"normal_stiffness_GPa_per_nm": 51.0, "breathing_mode_per_cm": 23.8, "breathing_mode_share_of_rigid_motion": 1.0, "shear_stiffness_GPa_per_nm": 12.1, "shear_modes_per_cm": [11.6, 11.6], "gap_between_outermost_nuclei_angstrom": 3.159, "nearest_atoms": "Se–I", "nearest_distance_angstrom": 3.86, "work_of_separation_J_per_m2": 0.274, "rigid_pull_angstrom_and_J_per_m2": [[-0.3635, 0.052], [-0.1835, 0.011], [-0.0035, 0.0], [0.1765, 0.007], [0.3565, 0.0238], [0.5365, 0.0452], [0.7165, 0.068], [0.8965, 0.0903], [1.0765, 0.1109]], "one_layer_as_it_lies_in_the_joint": {"method": "HSE06 plus r²SCAN's spin–orbit shift", "band_gap_eV": 1.36}, "bilayer": {"method": "HSE06 plus r²SCAN's spin–orbit shift", "band_gap_eV": 0.41}}, "structure_before_relaxing": {"lattice_angstrom": [[7.6437, 0.0, 0.0], [-3.8219, 6.6196, 0.0], [0.0, 0.0, 25.92]], "symbols": ["Ta", "I", "I", "Se", "I", "I", "I", "Ta", "Ta", "I", "I", "Ta", "Ta", "I", "Se", "I", "Ta", "I", "I", "I", "I", "I"], "positions_angstrom": [[1.488, 0.859, 9.243], [0.0, 2.222, 7.368], [1.887, 3.323, 10.79], [0.0, 0.0, 11.134], [3.822, 2.207, 7.816], [-1.898, 5.509, 7.368], [0.0, 6.592, 10.79], [3.822, 4.902, 9.243], [6.156, 0.859, 9.243], [-1.887, 3.323, 10.79], [1.898, 5.509, 7.368], [0.0, 1.718, 16.661], [2.334, 5.761, 16.661], [5.709, 3.296, 18.208], [0.0, 0.0, 18.552], [5.72, 1.111, 14.786], [-2.334, 5.761, 16.661], [1.935, 3.296, 18.208], [0.0, 4.413, 15.234], [1.924, 1.111, 14.786], [3.822, 4.398, 14.786], [3.822, 0.027, 18.208]], "layer": [0, 0, 0, 0, 0, 0, 0, 0, 0, 0, 0, 1, 1, 1, 1, 1, 1, 1, 1, 1, 1, 1]}, "structure": {"lattice_angstrom": [[7.5737, 0.0, 0.0], [-3.7868, 6.559, 0.0], [0.0, 0.0, 25.92]], "symbols": ["Ta", "I", "I", "Se", "I", "I", "I", "Ta", "Ta", "I", "I", "Ta", "Ta", "I", "Se", "I", "Ta", "I", "I", "I", "I", "I"], "positions_angstrom": [[1.469, 0.848, 9.506], [0.0, 2.213, 7.632], [1.862, 3.297, 11.041], [0.0, 0.0, 11.385], [3.787, 2.186, 8.063], [-1.87, 5.452, 7.632], [0.0, 6.523, 11.041], [3.787, 4.862, 9.506], [6.104, 0.848, 9.506], [-1.862, 3.297, 11.041], [1.87, 5.452, 7.632], [0.0, 1.698, 16.409], [2.316, 5.71, 16.409], [5.655, 3.265, 17.943], [0.0, 0.0, 18.291], [5.654, 1.109, 14.544], [-2.316, 5.71, 16.409], [1.919, 3.265, 17.943], [0.0, 4.373, 14.952], [1.92, 1.109, 14.544], [3.787, 4.342, 14.544], [3.787, 0.03, 17.943]], "layer": [0, 0, 0, 0, 0, 0, 0, 0, 0, 0, 0, 1, 1, 1, 1, 1, 1, 1, 1, 1, 1, 1]}, "run_times": ["r²SCAN+rVV10 single points, 2 runs (11 atoms): 11 to 85 s each on 16 vCPUs (AMD EPYC, Intel Xeon).", "r²SCAN+rVV10 relaxation of the lattice in the DFT code, 2 runs (22 atoms): 801 to 886 s each on 16 vCPUs (Intel Xeon).", "r²SCAN+rVV10 relaxation, 3 runs (11 to 22 atoms): 76 to 115 s each on 16 vCPUs (AMD EPYC, Intel Xeon).", "r²SCAN+rVV10 single points, 9 runs (22 atoms): 160 to 834 s each on 16 vCPUs (AMD EPYC, Intel Xeon).", "r²SCAN+rVV10 band edges, 4 runs (11 to 22 atoms): 18 to 52 s each on 16 vCPUs (AMD EPYC, Intel Xeon).", "r²SCAN spin–orbit band edges (11 atoms): 177 s on 16 vCPUs (Intel Xeon).", "HSE06 band edges, 2 runs (11 to 22 atoms): 65 to 417 s each on 16 vCPUs (AMD EPYC, Intel Xeon).", "r²SCAN spin–orbit band edges (22 atoms): 238 s on 60 vCPUs (AMD EPYC)."]}